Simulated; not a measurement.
{"formula": "MnPtSi", "space_group": "Pnma", "property": "orbital make-up of the electronic states", "method": {"name": "r²SCAN, with Löwdin's projections of the states", "program": "our DFT code", "known_error": "In our tests on 61 crystals, our DFT code and VASP agreed within 0.05 eV on a centre and 1 point on a share nine times in ten, but another choice of orbitals often changes a share by 10 to 60% of itself, and typically moves a centre by 0.1 eV, or by 0.3 for an early metal's d and 0.7 for a metal's p."}, "notes": ["Our DFT code projects the states on free atoms' orbitals, made orthogonal by Löwdin's method, and our own script averages over energy, so counts and shares are approximate.", "A shell's centre is the mean energy of the middle 80% of its filled states, over all its element's atoms, and its marks are the means around their 10% and 90% points. Its count includes its share of the bonds, so a formally empty shell has one too.", "Energies are from the Fermi level, and states are counted down to −12 eV, or −17 for Si 3p. A shell may have gaps between its marks, so its centre is a mean and needn't be a level. Weight in a distant band can pull a mark far out, and the centre too.", "Densities of states are of both spins, and are converged to about 5%, except beside narrow peaks and in dips. Those at the Fermi level are averaged over about 0.1 eV, so beside a steep edge they take in its tail.", "The rest of the states lies in shells that aren't named, such as most elements' outer s, or in no orbital, as between the atoms. Most metals' empty p shells aren't projected on, so their neighbours' counts and shares take in part of that weight.", "These states are calculated without spin–orbit coupling, which would split Pt 5d.", "The remaining notes are on the crystal's structure and ground state.", "r²SCAN can give a metal moments that are too large, or that the real one lacks, and can choose the wrong order.", "r²SCAN's large moments on Mn made several metals' volumes over 5% too large in our tests."], "values": {"filled_shells": {"Mn 3d": {"electrons_per_atom": 5.6, "centre_eV": -3.07, "lower_mark_eV": -5.1, "upper_mark_eV": -1.2}, "Pt 5d": {"electrons_per_atom": 9.0, "centre_eV": -4.82, "lower_mark_eV": -7.1, "upper_mark_eV": -2.3}, "Si 3p": {"electrons_per_atom": 3.2, "centre_eV": -4.74, "lower_mark_eV": -7.5, "upper_mark_eV": -1.0}}, "states_at_the_fermi_level_per_eV_per_atom": 0.4, "mean_states_per_eV_per_atom_in_ranges_from_the_fermi_level": {"−1.5 to 0 eV": 0.39, "−0.3 to 0 eV": 0.49, "0 to 0.3 eV": 0.37, "0 to 1.5 eV": 0.47}, "shares_at_the_fermi_level_percent": {"Mn 3d": 40, "Si 3p": 23, "Pt 5d": 20, "the rest": 17}, "states_at_the_fermi_level_per_eV_per_atom_of_its_element": {"Mn 3d": 0.48, "Pt 5d": 0.24, "Si 3p": 0.27}}, "structure": {"cell": {"a": 6.271, "b": 3.808, "c": 7.28}, "sites": [["Mn", "4c", 0.027, 0.25, 0.1678], ["Pt", "4c", 0.1558, 0.25, 0.5666], ["Si", "4c", 0.2631, 0.25, 0.8761]], "relaxed_in": "r²SCAN", "starting_structure": "a calculated one from the Open Quantum Materials Database"}, "ground_state": {"method": "r²SCAN", "program": "our DFT code", "energy_above_hull_meV_per_atom": 0, "magnetic_order": "ferromagnetic"}, "notes_on_the_results": {"notes": ["Within 1.5 eV of the Fermi level the density of states, per eV and atom and averaged over about 0.1 eV, is highest (0.78) at the upper end of that range. Within 1.5 eV of the Fermi level it is lowest (0.25) at +0.55 eV."]}, "run_times": {"this_property": ["Our DFT code, r²SCAN single point with density of states (12 atoms, 270 k-points, 1,683-point k-mesh for the density of states, spin-polarised): 65 s on 16 vCPUs (AMD EPYC)."]}}